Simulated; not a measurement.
{"formula": "LiSCN", "space_group": "Pnma", "property": "surface energy and band edges", "of": {"face": "(1 1 1)", "terminations": ["S (out of LiS), with LiN at 0.27 Å, S at 0.38 Å, C at 0.52 Å, C at 0.67 Å and LiN at 0.92 Å beneath it as cut", "S, with Li (out of LiS) at 0.81 Å and C at 0.95 Å beneath it as cut"]}, "method": {"name": "r²SCAN on a slab, with HSE06 for the band edges that are marked so", "program": "dft", "known_error": "In our tests on ten faces, ionisation energies were on average 0.4 eV off in HSE06 and 0.8 in r²SCAN, and up to 1.1 and 1.7 too low (MgO), and seven faces' affinities 0.3 and 0.4 eV off on average, and up to 0.9 and 1.2; the surface energy is untested."}, "notes": ["Layers, chains or molecules can stay where the learned potential left them, with forces under the limit, so the outer atoms' moves are unsure.", "The cut isn't flat, but goes round some atoms.", "The slab's two sides differ, so its energy and stress are their means, and any pair of numbers is in the order of the terminations.", "The slab is bare and stoichiometric. A learned potential (PET-OMat) chose its cut and starting positions, from which r²SCAN relaxed it, with its middle held. A reconstruction may have been missed.", "The remaining notes are on the crystal's structure and ground state.", "The gap in r²SCAN is typically 20 to 30% too narrow, by our tests."], "caution": "Some of these results are doubtful; see the notes after them.", "values": {"mean_surface_energy_J_per_m2": 0.12, "ionisation_energy_eV": [6.09, 6.13], "electron_affinity_eV": [2.13, 2.18], "ionisation_energy_hse06_eV": [6.5, 6.55], "electron_affinity_hse06_eV": [1.82, 1.87], "mean_tensile_surface_stress_averaged_over_directions_N_per_m": 0.2, "outer_atoms_move_out_from_slab_middle_A": [{"S": 0.14}, {"S": 0.12}]}, "structure": {"cell": {"a": 12.436, "b": 3.668, "c": 5.292}, "sites": [["Li", "4c", 0.0929, 0.25, 0.0463], ["C", "4c", 0.3892, 0.25, 0.114], ["N", "4c", 0.4412, 0.25, 0.3008], ["S", "4c", 0.3154, 0.25, 0.862]], "relaxed_in": "r²SCAN", "starting_structure": "a calculated one from the Materials Project", "slab": {"atoms": 96, "thickness_A": 17.6, "surface_cell": {"a": 6.44, "b": 12.97, "gamma": 80.7}}}, "ground_state": {"method": "r²SCAN", "program": "dft", "energy_above_hull_meV_per_atom": 122, "magnetic_order": "none"}, "notes_on_the_results": {"notes": ["The face is weakly bound and r²SCAN lacks long-range dispersion forces, so its surface energy may be too low.", "The cut breaks 4.9 Li–N (2.29 Å) and 4.9 Li–S (2.73 Å) bonds per nm², besides 2.4 Li–S (2.93 Å) contacts, for the two new faces together.", "Another cut of this face gives 0.18 J/m²."]}, "run_times": {"this_property": ["The learned potential PET-OMat, first guess at the structure, which DFT may not use (16 atoms): 8 s on 4 vCPUs (AMD EPYC).", "The learned potential PET-OMat, screening and relaxations of candidate slabs, 3 runs (at most 128 atoms): from 37 s (1 face) to 11 min (13 faces) on 16 vCPUs, summing to 18 min.", "r²SCAN relaxation in a fixed cell, 7 runs (cell with vacuum): from 12 s (32 atoms, 20 k-points, 5 steps) to 45 s (96 atoms, 6 k-points, 5 steps) on 16 vCPUs, summing to 4.0 min.", "r²SCAN relaxation in a fixed cell (16 atoms, 20 k-points, cell with vacuum, 4 steps): 19 s on 4 vCPUs (AMD EPYC).", "r²SCAN single point, 8 runs (cell with vacuum): from 9 s (64 atoms, 2 k-points) to 34 s (96 atoms, 8 k-points) on 16 vCPUs, summing to 3.1 min.", "r²SCAN single point, 7 runs: from 7 s (16 atoms, 12 k-points, cell with vacuum) to 38 s (32 atoms, 24 k-points, cell with vacuum) on 4 vCPUs, summing to 2.2 min.", "r²SCAN single point (64 atoms, 8 k-points, cell with vacuum): 4 s on one H100 GPU.", "r²SCAN single point with band energies, 4 runs (cell with vacuum): from 21 s (32 atoms, 24 k-points, bands at 33 k-points) to 1.8 min (96 atoms, 8 k-points, bands at 17 k-points) on 16 vCPUs, summing to 4.3 min.", "r²SCAN single point with band energies, 2 runs (16 atoms, 30 k-points, bands at 1 k-point): 6 to 7 s each on 4 vCPUs (AMD EPYC).", "HSE06 single point with band energies (16 atoms, 30 k-points, bands at 6 k-points): 13 s on 16 vCPUs (AMD EPYC).", "HSE06 single point, 4 runs (cell with vacuum): from 14 s (16 atoms, 12 k-points) to 33 s (64 atoms, 2 k-points) on 16 vCPUs (AMD EPYC), summing to 1.8 min.", "Together these used 8.6 vCPU-hours and 4 s of an H100.", "These runs were for 4 cuts of its faces together."]}}